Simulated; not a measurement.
{"step": "MoO(HCl)NCl2* → MoONCl2* + HCl*", "face": "β-Mo₂N(001)", "about": "Part of a network of reactions for the thermal atomic layer deposition of Mo2N on itself. In rev-vdW-DF2 it had the lowest surface energy of 12 endings with the film's own formula, of 8 low-index faces that aren't polar, each in its smallest cell. In rev-vdW-DF2's tests of this slab with Cl, CO and an adatom, a finer k-mesh than the energies' moved an energy of adsorption by up to 0.03 eV (1.3%), a wider cell (where the site was the same) by 0.01 eV (0.4%), and more held layers by 0.01 eV (0.6%), where the percentages are of those energies' mean size. In rev-vdW-DF2 3.5% of the bulk crystal's phonon modes are imaginary, down to 125i cm⁻¹, so it may distort, though this slab didn't. By that functional's static energies this ending would take up more N wherever the film is stable, so a lone fragment here binds to a face that would probably be partly covered. Vibrations are taken on a rigid slab, so by the reduced mass the stretch of a bond to one of its N, other than H's, can be a quarter or more too low. The film is taken to be this form of the crystal, though it may grow in another, or be amorphous.", "method": "Plane-wave PAW DFT in our DFT code. rev-vdW-DF2 made the structures and vibrations, from starts that learned potentials proposed, and r²SCAN+rVV10, optB88-vdW and RPBE are single points on those structures. optB88-vdW is close kin to rev-vdW-DF2, so their agreement shows little, and RPBE has no dispersion, so it binds large fragments too weakly. A star marks what is adsorbed. Each fragment is alone in its cell on a clean face, where a film that grows is crowded and rough. Energies are electronic, with no zero-point energy unless they say so. The slab is Mo72N36, with its lowest 72 atoms held, in a cell of 1.08 nm² by 27.5 Å, with a dipole correction. Its k-mesh is 2×2 shifted for structures and 3×3 shifted for energies, which are extrapolated from a Gaussian smearing of 0.2 eV. Each energy had a search for lower electronic states. rev-vdW-DF2's also tested for a magnet, and the other methods have spin only where it found one. Wavenumbers are with the slab held still, so by the reduced mass the stretch of a bond to one of its atoms is too low, by up to about half where that atom is much the lighter. Reactants and products are each at their lowest found, and apart, from runs that aren't among those timed here. Atoms count as bonded within 1.22 times the sum of their covalent radii plus 0.1 Å, and hollows of different stacking aren't told apart.", "search": "The learned potential PET-MAD began 36 scans and 80 guesses with the bonds half made, and refined the lowest, which it also tried at 24 other places. Another learned potential climbed from 32 copies of the lowest tops. DFT tried 1 of the lowest paths, and a lower one may exist. Moves between sites and conformers are taken to be faster than the step. One calculator jumped between all these structures, which is the likely cause of any warning on its trajectory's energy.", "known_errors": ["Against 15 barriers of small molecules on Ru, Rh, Ir and NiAl, derived from measurements (three are those of functionals that match molecular beams, one of them RPBE), the mean absolute error was 0.41 eV (46% of the mean size) in rev-vdW-DF2, 0.50 (55%) in r²SCAN+rVV10, 0.35 (39%) in optB88-vdW and 0.16 (18%) in RPBE. On average rev-vdW-DF2 put the 7 from the gas 0.56 eV (77%) too low, the 5 splittings on the surface 0.29 eV (31%) too low and the 3 recombinations 0.28 eV (22%) too high. In rev-vdW-DF2, 29 differences between them of over 0.2 eV (0.87 on average) were 58% off, and 86% had the right sign. So rev-vdW-DF2 missed our pass mark (0.2 eV and 25%, with differences under 50% off and 85% right in sign). RPBE met it. Trends between faces are barely tested. No measured case had a halogen, a precursor or a large ligand, or was on Mo or a silicide.", "In all 26 whole reactions that were checked against tabulated enthalpies (of metal halides, carbonyls and RuO₄), all four methods put the way from the gaseous precursor to the film too far uphill, by a mean 1.6 to 1.9 eV a molecule (47% to 57% of the mean size). Their spread doesn't show this error, and how it's shared among the steps is unknown.", "A random 162 steps were searched again on PET-MAD alone, about three times as hard and from another seed. In rev-vdW-DF2 its top was over 0.1 eV lower (about 14% of a typical barrier) in 24, and that much higher in 11. Only 10 of the lower ones were converged saddles that lead to the products, and those were at most 0.5 eV lower.", "As a test of the program alone, VASP made r²SCAN+rVV10 single points on the same structures for 1099 steps of smaller fragments without spin. Its barriers differed from our DFT code's by a mean 0.004 eV (0.6% of their mean size), and by at most 0.03."], "outcome": "On the lowest proposed path DFT couldn't converge this step's saddle, so the barrier is only an estimate, which may be too high or too low. The top is no stationary point: DFT relaxed it with its reacting coordinates held where PET-MAD's path was highest, and with springs on any other bond within the adsorbate that was about to part. ", "reaction_energy_eV": {"rev-vdW-DF2": -0.28, "r²SCAN+rVV10": -0.31, "optB88-vdW": -0.27, "RPBE": -0.11, "range": "0.20 eV, 82% of their mean size (0.04 eV without RPBE)", "signs": "agree"}, "in_rev-vdW-DF2": {"apart": {"MoO(HCl)NCl2*": "Mo to 4 Mo; Cl to 1 Mo (×2); N to 1 Mo; O to 1 Mo", "MoONCl2*": "Mo to 4 Mo; Cl to 1 Mo (×2); N to 1 Mo; O to 1 Mo", "HCl*": "Cl to 1 Mo"}, "at_the_top": {"bonds_to_the_slab_Å": {"Mo1–Mo(s)": [2.47, 2.84, 2.97], "Cl5–Mo(s)": [2.46], "N6–N(s)": [1.35], "N6–Mo(s)": [2.07, 2.28], "O7–Mo(s)": [2.01, 2.17]}, "own_bonds_Å": {"Cl2–H3": 1.3, "Mo1–Cl4": 2.29, "Mo1–Cl5": 2.85, "Mo1–N6": 1.98, "Mo1–O7": 1.94}, "bader_charge_e": -1.65, "bader_charges_e": {"Mo1": 1.3, "Cl2": -0.32, "H3": 0.28, "Cl4": -0.51, "Cl5": -0.56, "N6": -0.81, "O7": -1.03}, "work_function_eV": {"clean": 4.15, "with_it": 5.36}, "d_band_centre_of_the_bonded_atoms_when_clean_eV": -0.3, "largest_move_of_a_slab_atom_Å": 1.28, "wavenumbers_cm-1": "64i 32i 30 47 67 80 111 134 153 164 199 250 256 317 354 387 422 512 609 853 2644", "structure_Å": "Mo1 0.00 0.00 1.74; Cl2 -0.80 -3.60 3.34; H3 -0.62 -3.33 2.08; Cl4 0.94 0.60 3.74; Cl5 -2.08 1.92 2.11; N6 1.75 -0.53 0.97; O7 -1.71 -0.78 1.27; Mo(s) 0.77 1.01 -0.38; Mo(s) -2.18 0.84 -0.10; Mo(s) 0.78 -1.91 -0.22; N(s) 3.10 -0.47 1.01; Mo(s) -2.15 -1.93 -0.32"}}, "notes_on_the_results": {"doubts": ["The top moves an atom of the slab by 1.28 Å, so it doesn't simply lie on the face as that was cut."]}, "run_times": ["a search for a fragment's poses with the learned potential PET-MAD (115 atoms): 1,205 s on 16 vCPUs (AMD EPYC).", "a search for a step's saddles with the learned potential PET-MAD (115 atoms): 2,618 s on 16 vCPUs (AMD EPYC).", "rev-vdW-DF2 search for a saddle and its ends in our DFT code, with the learned potential PET-MAD choosing the steps (115 atoms): 1,499 s on 16 vCPUs (AMD EPYC).", "rev-vdW-DF2 relaxation of a slab in our DFT code (108 atoms): 56 s on 16 vCPUs (AMD EPYC).", "rev-vdW-DF2 single point on a slab in our DFT code, with a search for lower electronic states, 3 runs (108 to 115 atoms): 31 to 1,487 s each on 16 vCPUs (AMD EPYC, Intel Xeon).", "r²SCAN+rVV10 single point on a slab in our DFT code, with a search for lower electronic states, 2 runs (108 to 115 atoms): 227 to 513 s each on 16 vCPUs (AMD EPYC, Intel Xeon).", "optB88-vdW single point on a slab in our DFT code, with a search for lower electronic states, 2 runs (108 to 115 atoms): 95 to 222 s each on 16 vCPUs (Intel Xeon).", "RPBE single point on a slab in our DFT code, with a search for lower electronic states, 2 runs (108 to 115 atoms): 82 to 122 s each on 16 vCPUs (AMD EPYC, Intel Xeon).", "searches for saddles and their ends with a learned potential, and not DFT (115 atoms): 29 s on one shared H100.", "rev-vdW-DF2 force constants of an adsorbate by finite differences in our DFT code, 2 runs (115 atoms): 565 to 640 s each on 16 vCPUs (AMD EPYC, Intel Xeon)."]}